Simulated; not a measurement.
{"material": "amorphous SiO₂/largely crystalline HfO₂ with an oxide layer of 75% Sr and 25% La", "family": "dipole layers between amorphous silica and largely crystalline hafnia", "design": {"dopant": "La", "codopant": "Sr", "share": 75}, "added_cations_1e14_per_cm2": {"La": 1.81, "Sr": 5.44}, "method": "Learned potentials made this structure. NEP89 quenched the two films, and PET-MAD relaxed them, and then, with every mass set to 25 u, melted the middle of the stack at 5000 K, held it at 3200 K for 4.5 ps, cooled it to 1400 K in 9 ps and then to 100 K, and relaxed it. r²SCAN at 500 eV (PAW, Γ point, dipole correction) then relaxed it for up to 12 steps, towards 0.12 eV/Å. Atoms tagged 0 stayed where the potentials put them, and those tagged 2 moved as one body. The undoped stacks' and crystalline oxides' values were calculated beforehand in the DFT code, with the same PAW files. A threshold shift is the vacuum step of a blank, which is the same stack with a layer of HfO₂, less this stack's.", "check_against_measurements": "This method missed its check: for six elements, differences between mean shifts were 0.32 V off, where 0.25 was allowed and predicting no change gives 0.44. That supports a large change's direction, and not its size. The other quantities are unchecked. Measured with Sr alone, in other stacks: the most negative of five caps of unknown dose (Kirsch et al., Applied Physics Letters, 2008), whose shifts were 0.25 to 0.6 V in size (Sivasubramani et al., VLSI Symposium 2007).", "limits": "There is no silicon channel, gate metal or fixed charge, and the layer was put at the interface by hand. The potentials have no explicit long-range electrostatics. PET-MAD's energies favour large dipoles more than r²SCAN's do, so it probably exaggerates differences between layers. The slab's free faces can set its gap. The melt's height is fixed by an assumed volume for each oxide, which the added thickness mostly repeats.", "note": "This is one small glass. Its step scatters from glass to glass by 0.6 to 1.2 V, depending on the layer, so only the mean of many is a prediction. A state's shares are as the DFT code divides it among the atoms, and another division would give other shares.", "zero_of_the_shifts": "The blank only adds HfO₂ to HfO₂, which should shift nothing, yet its vacuum step lies 0.26 ± 0.05 V from that of the stack with no layer, for an unknown cause. So the zero of these shifts is unsure by about that much, and those from the blank were mostly more negative than the measured ones.", "threshold_shift_of_all_cells_V": {"mean": -1.017, "standard_error": 0.077, "cells": 128, "mean_from_the_stack_with_no_layer": -0.752}, "r2SCAN": {"vacuum_step_hafnia_less_silica_eV": -0.95, "slab_gap_eV": 3.02, "highest_filled_state_shares": {"O": 0.93, "Si": 0.07, "Hf": 0.0, "Sr": 0.0, "La": 0.0}, "lowest_empty_state_shares": {"O": 0.54, "Si": 0.03, "Hf": 0.19, "Sr": 0.1, "La": 0.14}, "threshold_shift_V": 0.402, "largest_force_left_eV_per_angstrom": 0.986, "dopants": {"La": {"effective_coordination_number": 5.33, "oxygen_bond_angstrom": 2.414, "share_of_its_oxygens_on_Si": 0.7, "share_of_its_oxygens_on_Hf": 0.5}, "Sr": {"effective_coordination_number": 5.66, "oxygen_bond_angstrom": 2.576, "share_of_its_oxygens_on_Si": 0.58, "share_of_its_oxygens_on_Hf": 0.48}}, "Si_O_Si_bridges": 39, "oxygens_on_one_Si": 18, "O_O_bonds": 0}, "structure_from_the_learned_potentials": {"cell_angstrom": [10.5, 10.5, 29.0], "elements": "O O Si Si O O O O O Si O O O Si Si Si O O Si O Si O O Si O Si O Si O O O O O O O Si Si O Si O Si Si Si O O O Si Si O Si O O O O Si O O Si O O O O O O Si O O O O O Si O Hf O O O O Hf Hf Hf O O O O O Hf O Hf O Hf O O O O Hf Hf O O Hf O O O Hf Hf Hf O O O O Hf O O Hf O O Hf Hf O O O O O O O O Hf O Hf O O O O Hf O O O Hf Hf O Hf O O Hf O Sr Sr Sr O O O O O O O La O Sr La Sr Sr O", "tags": "01011100010100111110101100111011011000000010000101000001101110110101001122121222111121212111222212121112122211222112112212211112111212212221121211111111111111111", "positions_angstrom": [[4.548, 9.423, 6.144], [9.77, 3.289, 9.319], [1.286, 8.733, 8.753], [0.256, 2.043, 9.716], [3.961, 5.472, 15.779], [2.326, 2.566, 14.082], [8.358, 1.677, 8.314], [8.595, 7.397, 7.608], [8.01, 4.345, 7.42], [5.417, 5.678, 9.681], [7.079, 8.586, 5.655], [0.099, 9.579, 12.664], [4.397, 6.359, 8.531], [4.321, 5.8, 7.035], [2.264, 4.035, 10.766], [1.11, 9.147, 13.907], [8.474, 8.156, 10.292], [6.925, 5.773, 14.64], [0.372, 5.673, 8.712], [0.946, 1.65, 8.296], [8.339, 6.932, 9.154], [2.76, 8.645, 8.066], [5.86, 1.523, 9.537], [7.192, 3.374, 17.421], [8.089, 6.135, 5.428], [7.242, 4.876, 6.075], [7.575, 7.608, 12.701], [4.714, 2.722, 9.345], [1.595, 5.087, 9.716], [6.336, 0.711, 5.172], [3.646, 3.203, 10.489], [5.561, 4.114, 9.223], [6.229, 2.314, 7.212], [8.542, 7.483, 15.212], [0.748, 8.977, 18.321], [0.662, 1.818, 6.686], [0.393, 9.435, 6.079], [3.767, 2.085, 8.146], [6.037, 2.273, 5.614], [2.039, 2.406, 6.11], [8.977, 3.139, 7.883], [6.831, 1.205, 8.212], [9.711, 0.311, 12.027], [0.237, 0.528, 5.78], [6.647, 10.227, 7.591], [4.456, 2.57, 5.473], [3.451, 2.866, 6.729], [7.479, 8.74, 11.509], [1.895, 8.942, 5.637], [2.352, 1.17, 14.829], [9.952, 2.892, 6.601], [6.951, 3.549, 5.103], [3.434, 4.455, 7.011], [9.718, 8.455, 5.485], [8.378, 7.651, 6.02], [4.788, 6.121, 11.071], [1.2, 2.75, 10.862], [3.227, 8.516, 6.492], [10.119, 0.774, 10.521], [0.347, 5.177, 7.27], [0.358, 9.128, 15.361], [3.613, 6.975, 6.164], [9.445, 5.837, 13.35], [6.84, 6.384, 9.371], [6.135, 9.835, 6.094], [9.409, 5.782, 9.622], [0.512, 7.299, 8.93], [8.206, 10.149, 12.044], [0.296, 9.447, 7.692], [5.799, 5.492, 6.469], [8.116, 6.618, 13.87], [1.668, 9.106, 10.254], [1.493, 0.046, 22.368], [5.328, 8.8, 21.888], [3.313, 8.966, 17.576], [0.125, 0.05, 23.84], [6.5, 4.834, 17.803], [9.33, 1.795, 23.468], [1.492, 7.046, 22.366], [9.33, 8.794, 23.47], [1.446, 7.05, 20.167], [3.782, 0.972, 15.614], [6.675, 10.465, 20.278], [3.636, 2.007, 18.86], [5.373, 7.049, 23.847], [7.347, 6.517, 16.642], [8.185, 0.045, 23.896], [2.0, 5.317, 19.181], [2.605, 1.796, 22.084], [5.544, 5.401, 19.749], [4.082, 7.357, 19.519], [1.466, 3.678, 17.875], [0.126, 7.048, 23.841], [8.185, 3.546, 23.895], [4.077, 8.794, 23.472], [6.742, 7.046, 22.373], [5.634, 10.294, 17.989], [0.078, 5.302, 21.883], [7.41, 0.476, 17.182], [7.853, 1.796, 22.084], [9.639, 1.606, 12.989], [0.203, 4.239, 15.405], [5.361, 1.492, 19.785], [1.492, 3.546, 22.367], [2.444, 8.848, 19.477], [8.184, 7.045, 23.897], [5.373, 0.048, 23.845], [7.854, 5.297, 22.083], [6.709, 7.056, 20.189], [1.734, 1.903, 19.488], [7.856, 8.795, 22.084], [5.374, 3.548, 23.847], [4.077, 5.295, 23.473], [4.086, 10.088, 19.988], [1.547, 3.682, 20.321], [4.078, 1.794, 23.473], [4.645, 9.785, 16.231], [3.891, 5.001, 18.668], [0.078, 8.8, 21.884], [5.327, 5.3, 21.889], [6.574, 2.708, 16.081], [0.125, 3.547, 23.839], [2.932, 3.547, 23.895], [0.208, 1.37, 18.318], [1.589, 7.64, 13.629], [10.451, 2.861, 16.816], [6.019, 3.544, 20.243], [6.742, 0.045, 22.373], [8.762, 3.688, 17.418], [6.91, 2.089, 18.445], [1.916, 6.463, 17.509], [2.933, 0.045, 23.895], [3.88, 6.924, 17.059], [0.078, 1.801, 21.882], [2.606, 8.796, 22.08], [4.298, 8.064, 15.35], [9.329, 5.296, 23.469], [6.741, 3.546, 22.373], [5.326, 1.801, 21.889], [10.459, 10.228, 17.048], [1.589, 0.056, 20.262], [2.932, 7.046, 23.894], [5.561, 8.815, 19.584], [2.605, 5.296, 22.082], [9.423, 7.985, 19.693], [0.302, 7.216, 11.483], [4.214, 6.248, 13.542], [9.018, 6.568, 17.597], [8.659, 9.626, 17.834], [2.192, 4.801, 12.185], [5.999, 9.094, 11.169], [1.184, 1.224, 15.978], [2.243, 10.308, 13.935], [5.908, 7.563, 17.559], [0.42, 3.645, 13.231], [9.044, 1.218, 16.173], [7.471, 1.433, 14.102], [0.22, 6.62, 15.856], [3.88, 3.311, 16.645], [4.076, 8.463, 10.161], [6.519, 10.278, 15.539]]}, "structure_after_r2SCAN": {"cell_angstrom": [10.5, 10.5, 29.0], "elements": "O O Si Si O O O O O Si O O O Si Si Si O O Si O Si O O Si O Si O Si O O O O O O O Si Si O Si O Si Si Si O O O Si Si O Si O O O O Si O O Si O O O O O O Si O O O O O Si O Hf O O O O Hf Hf Hf O O O O O Hf O Hf O Hf O O O O Hf Hf O O Hf O O O Hf Hf Hf O O O O Hf O O Hf O O Hf Hf O O O O O O O O Hf O Hf O O O O Hf O O O Hf Hf O Hf O O Hf O Sr Sr Sr O O O O O O O La O Sr La Sr Sr O", "tags": "01011100010100111110101100111011011000000010000101000001101110110101001122121222111121212111222212121112122211222112112212211112111212212221121211111111111111111", "positions_angstrom": [[4.548, 9.423, 6.144], [9.756, 3.27, 9.332], [1.286, 8.733, 8.753], [0.243, 2.022, 9.711], [4.719, 5.199, 15.85], [2.474, 2.474, 14.165], [8.358, 1.677, 8.314], [8.595, 7.397, 7.608], [8.01, 4.345, 7.42], [5.409, 5.674, 9.663], [7.079, 8.586, 5.655], [0.146, 9.535, 12.639], [4.397, 6.359, 8.531], [4.321, 5.8, 7.035], [2.282, 3.984, 10.801], [1.365, 9.01, 13.667], [8.449, 8.18, 10.205], [6.996, 5.62, 14.305], [0.392, 5.672, 8.762], [0.946, 1.65, 8.296], [8.332, 6.915, 9.134], [2.76, 8.645, 8.066], [5.869, 1.522, 9.546], [7.368, 2.932, 17.356], [8.089, 6.135, 5.428], [7.242, 4.876, 6.075], [7.835, 7.529, 12.602], [4.72, 2.714, 9.333], [1.571, 5.09, 9.841], [6.336, 0.711, 5.172], [3.654, 3.154, 10.494], [5.549, 4.108, 9.207], [6.229, 2.314, 7.212], [8.454, 7.304, 15.216], [0.763, 8.337, 18.037], [0.662, 1.818, 6.686], [0.393, 9.435, 6.079], [3.767, 2.085, 8.146], [6.037, 2.273, 5.614], [2.039, 2.406, 6.11], [8.977, 3.139, 7.883], [6.831, 1.205, 8.212], [9.752, 0.254, 12.01], [0.237, 0.528, 5.78], [6.647, 10.227, 7.591], [4.456, 2.57, 5.473], [3.451, 2.866, 6.729], [7.529, 8.672, 11.497], [1.895, 8.942, 5.637], [2.418, 1.006, 14.758], [9.952, 2.892, 6.601], [6.951, 3.549, 5.103], [3.434, 4.455, 7.011], [9.718, 8.455, 5.485], [8.378, 7.651, 6.02], [4.795, 6.057, 11.07], [1.194, 2.716, 10.865], [3.227, 8.516, 6.492], [10.109, 0.753, 10.506], [0.417, 5.111, 7.351], [0.671, 8.73, 15.117], [3.613, 6.975, 6.164], [9.609, 5.772, 13.398], [6.85, 6.348, 9.376], [6.135, 9.835, 6.094], [9.402, 5.781, 9.631], [0.512, 7.299, 8.93], [8.238, 10.098, 12.02], [0.296, 9.447, 7.692], [5.799, 5.492, 6.469], [8.225, 6.534, 13.784], [1.612, 9.168, 10.237], [1.538, -0.552, 22.186], [5.373, 8.202, 21.707], [3.297, 8.619, 17.409], [0.17, -0.548, 23.659], [6.628, 4.348, 17.802], [9.375, 1.198, 23.286], [1.537, 6.448, 22.185], [9.375, 8.196, 23.289], [1.483, 6.48, 19.955], [3.747, 0.716, 15.675], [6.772, 9.878, 20.079], [3.725, 1.491, 18.744], [5.418, 6.451, 23.665], [7.175, 6.032, 16.393], [8.23, -0.552, 23.714], [2.087, 4.749, 18.999], [2.65, 1.198, 21.902], [5.689, 4.759, 19.62], [4.057, 6.886, 19.178], [1.594, 3.127, 17.716], [0.17, 6.451, 23.66], [8.23, 2.949, 23.713], [4.122, 8.197, 23.29], [6.786, 6.448, 22.191], [5.656, 9.805, 17.836], [0.122, 4.704, 21.702], [7.483, -0.125, 17.018], [7.898, 1.198, 21.903], [9.654, 1.539, 12.987], [0.077, 3.94, 15.43], [5.443, 0.918, 19.58], [1.537, 2.948, 22.185], [2.441, 8.327, 19.281], [8.229, 6.447, 23.716], [5.418, -0.55, 23.664], [7.899, 4.699, 21.902], [6.736, 6.495, 20.031], [1.839, 1.36, 19.328], [7.9, 8.198, 21.903], [5.418, 2.95, 23.665], [4.122, 4.698, 23.291], [4.135, 9.546, 19.841], [1.592, 3.127, 20.139], [4.123, 1.197, 23.292], [4.613, 9.491, 16.091], [3.975, 4.392, 18.7], [0.123, 8.203, 21.702], [5.372, 4.703, 21.708], [6.84, 2.676, 15.872], [0.17, 2.95, 23.658], [2.977, 2.949, 23.713], [0.379, 0.786, 18.102], [2.018, 7.675, 13.09], [10.513, 2.414, 16.702], [6.209, 2.91, 20.086], [6.787, -0.553, 22.192], [8.912, 3.08, 17.632], [6.872, 1.548, 18.112], [2.148, 5.84, 17.224], [2.978, -0.552, 23.714], [3.994, 6.611, 16.948], [0.122, 1.203, 21.7], [2.651, 8.199, 21.899], [4.306, 7.728, 15.248], [9.374, 4.698, 23.287], [6.786, 2.949, 22.191], [5.371, 1.204, 21.707], [10.553, 9.757, 16.82], [1.605, -0.513, 20.08], [2.977, 6.448, 23.712], [5.613, 8.274, 19.439], [2.65, 4.699, 21.901], [9.399, 7.47, 19.508], [0.279, 7.2, 11.448], [4.33, 5.925, 13.452], [8.918, 5.922, 17.351], [8.774, 9.013, 17.541], [2.284, 4.624, 12.27], [6.026, 8.927, 11.252], [1.098, 0.887, 15.668], [2.444, 10.244, 13.718], [6.007, 7.199, 17.467], [0.461, 3.526, 13.257], [9.048, 0.756, 16.093], [7.429, 1.295, 14.009], [0.09, 6.327, 15.95], [4.077, 3.028, 16.572], [3.904, 8.401, 10.478], [6.463, 10.023, 15.358]]}, "run_times": ["melt and quench of 2 cells with the learned potential PET-MAD, 64 runs (161 atoms): 2,054 to 5,359 s each on 4 vCPUs (AMD EPYC, Intel Xeon).", "r²SCAN relaxation, 128 runs (161 atoms): 134 to 1,491 s each on 16 vCPUs (AMD EPYC, Intel Xeon).", "HSE06 single point, 4 runs (161 atoms): 350 to 534 s each on 16 vCPUs (AMD EPYC)."]}